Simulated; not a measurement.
{"formula": "Ba2ThF8", "space_group": "I4/mmm", "property": "orbital make-up of the electronic states", "method": {"name": "r²SCAN, with Löwdin's projections of the states", "program": "our DFT code", "known_error": "In our tests on 61 crystals, our DFT code and VASP agreed within 0.05 eV on a centre and 1 point on a share nine times in ten, but another choice of orbitals often changes a share by 10 to 60% of itself, and typically moves a centre by 0.1 eV, or by 0.3 for an early metal's d and 0.7 for a metal's p."}, "notes": ["Our DFT code projects the states on free atoms' orbitals, made orthogonal by Löwdin's method, and our own script averages over energy, so counts and shares are approximate.", "A shell's centre is the mean energy of the middle 80% of its filled states, over all its element's atoms, and its marks are the means around their 10% and 90% points. Its count includes its share of the bonds, so a formally empty shell has one too.", "What a shell has below the lowest energy that is counted, as in the 2s bands of N, O and F, is left out, so its count can be short.", "Energies are from the valence-band top, and states are counted down to −12 eV, or −17 for Ba 5p. A shell may have gaps between its marks, so its centre is a mean and needn't be a level. Weight in a distant band can pull a mark far out, and the centre too.", "The shares of the highest filled and the lowest empty state are means over any states that are degenerate with them. Those within 0.3 eV can differ, since a flatter band nearby can outweigh that state.", "In reality the 5f states of Th are much changed by spin–orbit coupling and by correlation, which are left out, so their figures are only a rough guide.", "The rest of the states lies in shells that aren't named, such as most elements' outer s, or in no orbital, as between the atoms. At the lowest empty state it is so large that the named shells are a poor description. Most metals' empty p shells aren't projected on, so their neighbours' counts and shares take in part of that weight.", "The empty d shell of Ba is projected on for the shares, and not for the counts.", "The d shells of Ba and Th are wide enough to take in part of the neighbours' states, so their weight in the filled states can be too high.", "The f shell of Th is empty in the free atom, so its count is mixed in from other states, and its weight in the filled states depends much on the projection.", "r²SCAN puts the empty f levels of Th too low, so their share of the lowest empty states can be too high.", "These states are calculated without spin–orbit coupling, which would split Ba 5p, Th 5f and Th 6d.", "The remaining notes are on the crystal's structure and ground state.", "The gap of a halide in r²SCAN is typically 25 to 35% too narrow, by our tests."], "structure": {"cell": {"a": 6.309, "c": 11.361}, "sites": [["Ba", "4d", 0, 0.5, 0.25], ["Th", "2a", 0, 0, 0], ["F", "16m", 0.2109, 0.2109, 0.1224]], "relaxed_in": "r²SCAN", "starting_structure": "a calculated one, made by putting other elements into a structure from the Materials Project or the Crystallography Open Database and relaxing it with the learned potential PET-OMat"}, "values": {"filled_shells": {"Ba 5p": {"electrons_per_atom": 5.9, "centre_eV": -8.23, "lower_mark_eV": -8.4, "upper_mark_eV": -7.0}, "Th 6d": {"electrons_per_atom": 1.1, "centre_eV": -1.97, "lower_mark_eV": -2.2, "upper_mark_eV": -1.6}, "Th 5f": {"electrons_per_atom": 0.6, "centre_eV": -1.03, "lower_mark_eV": -1.6, "upper_mark_eV": -0.4}, "F 2p": {"electrons_per_atom": 5.6, "centre_eV": -0.98, "lower_mark_eV": -2.0, "upper_mark_eV": -0.3}}, "shares_within_0.3_eV_of_the_valence_band_top_percent": {"F 2p": 97, "the rest": 2}, "shares_within_0.3_eV_of_the_conduction_band_bottom_percent": {"Th 5f": 78, "Ba 5d": 11, "F 2p": 4, "Th 6d": 1, "the rest": 5}, "shares_of_the_highest_filled_state_percent": {"F 2p": 100}, "shares_of_the_lowest_empty_state_percent": {"Ba 5d": 4, "the rest": 95}}, "ground_state": {"method": "r²SCAN", "program": "our DFT code", "energy_above_hull_meV_per_atom": 44, "magnetic_order": "none"}, "notes_on_the_results": {"notes": ["The highest energy at which Ba 5p holds most of the states is −8.01 eV, and the next band begins 5.60 eV above that."]}, "run_times": {"this_property": ["Our DFT code, r²SCAN single point with density of states, 2 runs (11 atoms, 5×5×5 k-mesh, 10×10×10 k-mesh for the density of states): 16 to 27 s each on 16 vCPUs (Intel Xeon).", "Of these, the runs added for the analysis of the shells (methods run: r²SCAN) used 4.3 vCPU-minutes.", "Of these, the runs added for the analysis of the band edges (methods run: r²SCAN) used 7.2 vCPU-minutes.", "A calculation may also rest on runs that weren't added for it."]}}